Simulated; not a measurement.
{"formula": "PaS2I", "space_group": "Pmmn", "property": "Bader charges", "method": {"name": "r²SCAN+rVV10, with Bader's analysis of the density", "program": "our DFT code", "known_error": "In our tests on over 100 crystals, our DFT code's and VASP's mean charges of an element differed by 0.01 e in the median, and by about 0.3 e at most, in perchlorates, where our DFT code's match a calculation with all the electrons."}, "notes": ["A Bader charge is not an oxidation state: in a salt it's usually smaller, and in an alloy it also counts how the atoms share the space.", "Our own script averages the atoms' charges, and gives any maximum of the density on a bond between two like atoms of a non-metal or metalloid to those atoms.", "The values leave out spin–orbit coupling.", "The remaining notes are on the crystal's structure and ground state.", "Few compounds of Pa have been made, so a missing competing phase is likelier than usual.", "The ground state's two gaps alone don't show whether spin–orbit coupling has inverted the bands.", "With spin–orbit coupling a gap in r²SCAN+rVV10 is usually too narrow, unless the bands are inverted, so it needn't be nearer the real one than the gap without."], "caution": "The crystal's structure or ground state is in some doubt; see the notes after the results.", "values": {"mean_charges_e": {"Pa": 2.29, "S": -0.97, "I": -0.36}, "mean_basin_volumes_Å3": {"Pa": 18.9, "S": 27.5, "I": 44.3}}, "structure": {"origin_choice": 2, "cell": {"a": 4.202, "b": 6.655, "c": 8.534}, "sites": [["Pa", "2a", 0.25, 0.25, 0.1068], ["S", "4e", 0.25, 0.4993, 0.852], ["I", "2a", 0.25, 0.25, 0.4481]], "relaxed_in": "r²SCAN+rVV10", "starting_structure": "a calculated one from the Alexandria database"}, "ground_state": {"method": "r²SCAN+rVV10", "program": "our DFT code", "energy_above_hull_meV_per_atom": 0, "magnetic_order": "none"}, "notes_on_the_results": {"notes": ["The remaining notes are on the crystal's structure and ground state.", "The crystal's relaxation moved far from the starting structure.", "At its size, the gap in r²SCAN+rVV10 is typically 20 to 40% too narrow, by our tests, and can be under half the real one."]}, "run_times": {"this_property": ["Our DFT code, r²SCAN+rVV10 single point with Bader charges (8 atoms, 168 k-points): 66 s on 4 vCPUs (Intel Xeon)."]}}